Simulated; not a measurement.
{"title": "SiHCl(g) → SiHCl*, at a bare C atom at a step's edge on otherwise H-covered 4H-SiC(0001) with bilayer steps", "sort": "addition to dangling bonds", "process": "epitaxy on 4H-SiC from the vapour, or its doping, pretreatment or contamination", "equation": "SiHCl(g) → SiHCl*", "surface": "H-covered 4H-SiC(0001) with bilayer steps: the face that ends in Si, with a strip of the top bilayer, four zigzag chains wide, that runs along ⟨11-20⟩ and repeats every eight. The slab is two atomic layers thinner between the strips. The site is at the edge that ends in atoms with one dangling bond each. At the other edge, a top atom of Si is bonded to the lower terrace, and one of C bears two H. The terraces are far narrower than an off-axis wafer's, and only one of the polytype's two sorts of bilayer is on top. Each dangling bond bears H, except at the reacting site. The site is two neighbouring atoms of a step's edge (C and C), of which the first bears nothing and the second H. The step takes place at the first of those two atoms. What it costs to uncover a site isn't counted. In the equation, * marks a group on the surface.", "molecules": ["chlorosilylene"], "series": [{"series": "addition to dangling bonds, as the face changes (reaction: SiHCl(g) → SiHCl*; crystal: 4H-SiC; cover of the other sites: H; other atom's group: H)", "what_changes": "the face", "here": "(0001) with bilayer steps, at a bare C atom at a step's edge"}, {"series": "addition to dangling bonds, as the reaction changes (crystal: 4H-SiC; face: (0001) with bilayer steps; cover of the other sites: H; other atom's group: H; at a bare C atom at a step's edge)", "what_changes": "the reaction", "here": "SiHCl(g) → SiHCl*"}], "method": {"slab": "The slab has 6 atomic layers, and was built at the bulk's r²SCAN+rVV10 lattice constants. Its lowest two layers are held, as is the underside's ending of H. The top's reconstruction and cover were chosen, and weren't tested against others. For this record DFT relaxed all but the 96 held atoms of the slab's 223 (Si₈₀C₈₀H₆₃), in a periodic cell of 12.30 by 21.30 Å at 90° (2.62 nm²) that is 22.5 Å high.", "dft": "Plane-wave PAW DFT in our DFT code, with a cutoff of 510 eV (around which the plane waves fade out), the single k-point (0.25, 0.25), Gaussian smearing of 0.02 eV and a dipole correction. Each gas is one molecule in a box, at the same cutoff. Structures were converged on r²SCAN+rVV10's own forces, to 0.03 eV/Å unless a doubt says otherwise, by our optimiser, in which a learned potential only chooses the next point. Each energy is then a single point with a search for lower electronic states, magnetic ones included. The values in HSE06-D3(BJ), rev-vdW-DF2, RPBE and ωB97M-V are such single points on r²SCAN+rVV10's structures, and not those methods' own minima or saddles. RPBE has no dispersion term, so can put a state that dispersion binds, as it does a large adsorbed molecule, far too high.", "search": "Paths were searched with the potential PET-MAD (PET-MAD-S 1.6, learned from r²SCAN without spin), with D3(BJ) added. From 1 choice of reacting atoms it relaxed 80 poses with the bonds half made, tried to climb from 16 of them to saddles, and drove the bonds from 10 other starts, and found 10 paths, repeats included. One of the lowest paths was then tried in DFT. A lower path, or another reaction altogether, may exist. Any barrier between the gas and the path's start wasn't searched for in DFT.", "clusters": "A value “on a cluster” is the slab's in ωB97M-V, plus the named method's less ωB97M-V's on C3H14ClSi4, which is cut from each structure around the reacting atoms, with H on its 10 cut bonds. A gas is its own cluster. Those runs are our DFT code's, all-electron and scalar-relativistic, with the functionals in x2c-TZVPPall with added diffuse functions, and with no counterpoise correction. CCSD(T) is on restricted Hartree–Fock orbitals, with a frozen core and frozen natural orbitals, in x2c-TZVPPall, and MP2 adds the step to x2c-QZVPPall with diffuse functions, without extrapolating. Whatever the cluster leaves out, such as most of a molecule's binding by dispersion, stays the hybrid's. As a test of the cut, the change from r²SCAN+rVV10 to ωB97M-V in the reaction energy differs by 0.09 eV between cluster and slab, or 4% of that value.", "zero_point_terms": "They are harmonic, from the vibrations of 9 atoms at and around the reacting bonds, with all the others held. Each is for r²SCAN+rVV10's own states, and needn't suit a method whose value is between others.", "warnings": "The optimiser's points go through the program's interface for dynamics, which can warn of a trajectory's energy whenever the search jumps to an unrelated structure. A real change of electronic state at a given structure shows against its single point, and is then listed as a doubt."}, "known_errors": ["This sort of step missed our check against measurements. Against the measured activation energy of acetylene's sticking on Si(001), with zero-point terms added and the lowest of our mechanisms, r²SCAN+rVV10 was 0.50 eV too low (311% of its size). On the same structures the error was 0.48 eV (302%) in HSE06-D3(BJ), 0.41 eV (255%) in rev-vdW-DF2, 0.01 eV (6%) in RPBE. An apparent activation energy of sticking is only a rough measure of the saddle's energy from the gas.", "In 94 random steps of this kind, a second search with two to four times the tries found a path more than 0.1 eV lower, or one with no barrier, in 6, where barriers averaged 1.0 eV. Six slower ones hadn't ended, and neither search can find a mechanism that wasn't among its routes.", "On our structures, mostly of non-metals, VASP's single points repeated 133 of r²SCAN+rVV10's barriers to 0.008 eV on average (1% of their mean size), and 159 reaction energies to 0.012 eV (1%). A finer k-mesh moved such values by under 0.01 eV on average (under 1%), and by 0.17 eV at most.", "Energies are electronic ones, extrapolated to no smearing, with no zero-point, thermal or entropy terms and no spin–orbit coupling. They hold for this slab and coverage, and the slab's size wasn't varied for this case."], "reacting_bonds": {"site_and_mechanism": "one Si atom bonds to the bare site", "bonds_to_form": ["Si224–C30"]}, "outcome": "No barrier was found along this path. DFT followed it downhill to the reacted state. It starts 0.28 eV below the reactants apart, with the gas's nearest atom 3.1 Å from one of the surface's.", "values": [{"quantity": "barrier from the path's start to its end", "definition": "No saddle was found, in r²SCAN+rVV10. The other methods didn't test that.", "eV": {"r²SCAN+rVV10": 0.0}}, {"quantity": "reaction energy", "definition": "The energy of the path's end less that of the reactants apart. It's negative where the step releases energy. The product is the minimum in which this path ends, and may not be the lowest.", "eV": {"r²SCAN+rVV10": -2.53, "CCSD(T) on a cluster": -2.44, "HSE06-D3(BJ)": -2.71, "rev-vdW-DF2": -2.28, "RPBE": -1.57, "ωB97M-V": -2.37}, "agreement": "The slab's 4 methods with dispersion agree on the sign, and span 0.43 eV, or 17% of r²SCAN+rVV10's value. RPBE, without dispersion, has the same sign as r²SCAN+rVV10.", "zero_point_term_to_add_eV": {"r²SCAN+rVV10": 0.11}}], "states": {"about": "All of these are r²SCAN+rVV10's, unless a key names another method. An atom's number is its place in the cell, and a bonded neighbour is any atom within about 1.3 times the sum of the covalent radii, which at a saddle can be a mere contact. Energies count from the surface before the step, with any arriving gas far away. Stiff vibrations are the harmonic ones above 1300 cm⁻¹, of the atoms around the reacting bonds alone. Bader's charges are left out where their basins were doubtful, and on a slab with covalent bonds between like atoms, where their signs can mislead. Löwdin's are on another scale, and are too positive by the electrons that their orbitals miss, as their mean shows. Atoms' moments are Hirshfeld's. A slab's gap and edges are those of the whole thin slab at its k-points, surface states and underside included, so they aren't the material's own. Those points omit Γ, so they can overstate even the slab's gap, and serve only to compare states. Where a molecule has no bound empty level, its LUMO is a state of its box. The dipole is the whole cell's, and is positive where its positive end is on top.", "in_order": [{"state": "the surface before the step", "is": "a minimum", "stiff_vibrations_per_cm": [2177, 2184], "bonded_neighbours_Å": {"C30": "Si15 1.85, Si14 1.85, Si46 1.85"}, "loewdin_charges_e": {"C30": -0.78, "mean of all atoms": 0.04}, "moments_muB": {"cell": 1.0, "C30": 0.61}, "gap_eV": {"r²SCAN+rVV10": 1.69, "HSE06-D3(BJ)": 2.38}, "band_edges_from_the_vacuum_eV": {"r²SCAN+rVV10": {"highest_filled": -5.94, "lowest_empty": -4.25}, "HSE06-D3(BJ)": {"highest_filled": -6.32, "lowest_empty": -3.94}}, "dipole_e_Å": -2.4}, {"state": "the arriving gas", "is": "a molecule of SiHCl", "stiff_vibrations_per_cm": [2000], "bonded_neighbours_Å": {"Si224": "H226 1.53, Cl225 2.08"}, "loewdin_charges_e": {"Si224": 0.46, "mean of all atoms": 0.06}, "homo_lumo_gap_eV": {"r²SCAN+rVV10": 2.43, "HSE06-D3(BJ)": 3.25}}, {"state": "the path's start", "is": "no minimum, but the point from which DFT's free relaxation began, as the potential's search placed it", "energy_eV": -0.28, "lengths_Å": {"Si224–C30": 3.68}}, {"state": "the path's end", "is": "a minimum", "energy_eV": -2.53, "lengths_Å": {"Si224–C30": 1.9}, "stiff_vibrations_per_cm": [2172, 2219, 2258], "bonded_neighbours_Å": {"C30": "Si224 1.90, Si15 1.90, Si14 1.91, Si46 1.93", "Si224": "H226 1.47, C30 1.90, Cl225 2.08"}, "loewdin_charges_e": {"C30": -0.99, "Si224": 0.7, "mean of all atoms": 0.04}, "moments_muB": {"cell": 1.0, "Si224": 0.62}, "gap_eV": {"r²SCAN+rVV10": 2.08, "HSE06-D3(BJ)": 2.53}, "dipole_e_Å": -2.55}]}, "structures": {"about": "Positions in Å of the reacting groups and the atoms that hold them, with the vacuum along +z. The slab is periodic in its plane, so two bonded atoms may be printed a cell apart. The minima and saddles are r²SCAN+rVV10's.", "the path's start": "Si14 3.06 8.78 12.76; Si15 6.16 8.78 12.77; C30 4.61 9.51 12.08; Si46 4.61 9.76 10.24; Si224 4.64 11.70 15.03; Cl225 4.93 13.68 15.61; H226 3.13 11.69 15.28", "the path's end": "Si14 3.07 8.75 12.77; Si15 6.17 8.73 12.76; C30 4.63 9.70 12.21; Si46 4.62 9.78 10.29; Si224 4.50 11.19 13.38; Cl225 6.01 11.31 14.80; H226 4.50 12.56 12.85"}, "run_times": ["relaxations with the learned potential PET-MAD and D3(BJ) (223 atoms): 38 s on 8 vCPUs (AMD EPYC).", "search for the step's paths with the learned potential PET-MAD and D3(BJ) (226 atoms): 1,254 s on 16 vCPUs (AMD EPYC).", "r²SCAN+rVV10 relaxation in our DFT code, with the learned potential PET-MAD choosing the steps (223 atoms): 204 s on 16 vCPUs (AMD EPYC).", "r²SCAN+rVV10 single point in our DFT code, with a search for lower electronic states, 3 runs (223 to 226 atoms): 138 to 448 s each on 16 vCPUs (AMD EPYC).", "r²SCAN+rVV10 relaxation of a molecule in our DFT code, with the learned potential PET-MAD choosing the steps (3 atoms): 22 s on 8 vCPUs (Intel Xeon).", "r²SCAN+rVV10 single point of a molecule in our DFT code, with a search for lower electronic states (3 atoms): 26 s on 8 vCPUs (AMD EPYC).", "r²SCAN+rVV10 search for saddles and their ends in our DFT code, with the learned potential PET-MAD choosing the steps (226 atoms): 1,213 s on 16 vCPUs (AMD EPYC).", "rev-vdW-DF2 single point of a molecule in our DFT code, with a search for lower electronic states (3 atoms): 26 s on 8 vCPUs (AMD EPYC).", "RPBE single point of a molecule in our DFT code, with a search for lower electronic states (3 atoms): 14 s on 8 vCPUs (AMD EPYC).", "HSE06-D3(BJ) single point of a molecule in our DFT code, with a search for lower electronic states (3 atoms): 21 s on 8 vCPUs (AMD EPYC).", "ωB97M-V single point of a molecule in our DFT code, with a search for lower electronic states (3 atoms): 48 s on 8 vCPUs (AMD EPYC).", "rev-vdW-DF2 single point in our DFT code, with a search for lower electronic states, 2 runs (223 to 226 atoms): 140 to 234 s each on 16 vCPUs (AMD EPYC).", "RPBE single point in our DFT code, with a search for lower electronic states, 2 runs (223 to 226 atoms): 103 to 153 s each on 16 vCPUs (AMD EPYC).", "HSE06-D3(BJ) single point in our DFT code, with a search for lower electronic states, 2 runs (223 to 226 atoms): 28 s each on one H200.", "ωB97M-V single point in our DFT code, with a search for lower electronic states, 2 runs (223 to 226 atoms): 79 to 93 s each on one H200.", "r²SCAN+rVV10 force constants by finite differences in our DFT code, 2 runs (223 to 226 atoms): 956 to 2,139 s each on 16 vCPUs (AMD EPYC).", "r²SCAN+rVV10 force constants by finite differences in our DFT code (3 atoms): 46 s on 8 vCPUs (AMD EPYC).", "single points of a molecule or a capped cluster in HSE06-D3(BJ), ωB97M-V, r²SCAN+rVV10, in a triple-zeta basis, in our DFT code, 3 runs (3 to 22 atoms): 5 to 31 s each on 8 vCPUs (AMD EPYC, Intel Xeon).", "CCSD(T) of a molecule or a capped cluster in a triple-zeta basis, with MP2 in a quadruple-zeta one, in our DFT code, 2 runs (19 to 22 atoms): 153 to 513 s each on 16 vCPUs (AMD EPYC).", "CCSD(T) of a molecule or a capped cluster in a triple-zeta basis, with MP2 in a quadruple-zeta one, in our DFT code (3 atoms): 7 s on 8 vCPUs (AMD EPYC)."]}